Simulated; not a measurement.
{"property": "core-level binding energies and their shifts (XPS)", "surface": "Si(100)-(2×1), with one NH₂ and one H on each dimer, and every NH₂ on the same side of the row", "species": "AlEt3 (triethylaluminium), adsorbed whole. Its Al is bonded to 1 N of the surface.", "structure_from": "r²SCAN+rVV10 in our DFT code relaxed it, after a search with a learned potential. It's the lowest structure found in which the adsorbate stays whole, and its reactions, which may lead lower, weren't searched for. In that functional it lies at -1.49 eV from the clean slab and the free adsorbate.", "series": ["Core levels after adsorption of compounds of Al on Si(100)-(2×1), with one NH₂ and one H on each dimer, and every NH₂ on the same side of the row, changing the ligands", "Core levels after adsorption of AlEt3 on Si(100), changing how the surface is ended"], "slab": "The slab was cut from the bulk crystal, with 7 atomic layers and an H-capped back. The lowest 2 layers and their H are held. The top's arrangement is the lowest in DFT of several that annealing with the learned potential PET-MAD-S proposed. Here its cell has 56 Si, 43 H, 4 N, Al and 6 C in all, on 1.18 nm², which makes 0.85 of the added species per nm².", "definition": "A binding energy is the energy that takes one electron out of that atom's core shell, with the other electrons relaxed and the nuclei held, as in the main line of an X-ray photoelectron spectrum (XPS). It counts from the clean face's vacuum level, with the substrate's own lines held where they are on the clean face, as spectra are aligned in practice. A measured spectrum counts from the sample's Fermi level, and so lies several eV lower, so it's the distances between the lines here, the substrate's included, that compare with one. A shift is this line less the other, so that a positive one is a higher binding energy. Its initial-state part is the change in the depth of the shell's Kohn–Sham level without a hole, and its final-state part is the rest, which is negative where the hole is better screened. Satellites, multiplets and vibrations are left out.", "method": "Plane-wave PAW DFT in VASP 6.6.1, in r²SCAN, HSE06 and PBEsol, all on that one structure, with a cutoff of 450 eV, real-space projectors, Gaussian smearing of 0.05 eV, a shifted 2×2 mesh, and the Coulomb kernel cut off across the vacuum. The PAW files are Si_GW, H, N_GW, Al_GW and C. Each energy is the difference of two self-consistent total energies, with and without the hole (ΔSCF). The hole is spherical and has no spin, and the rest of the core is frozen. The runs have no spin. The electron leaves the slab. Our own classical correction turns the thin slab, with a hole in every cell, into a thick solid with one hole. It treats the hole as a charge in a layered dielectric (after Komsa and Pasquarello, Phys. Rev. Lett. 110, 095505, 2013), whose permittivity is the slab's own answer to a field in r²SCAN. With a hole the bands' fillings are held, with few or no empty bands, so VASP's warnings of too few bands and of their order are expected. The energy is minimised until a step gains under 3 meV, or for at most 16 steps (twice, if those still gain over 30), in PBEsol from the ground state's orbitals, and then in each other functional from the last one's. That aims at the state which grows out of the ground state, though where the hole pulls an empty level down, electrons can drift into it. HSE06 took one point of that mesh, plus r²SCAN's change from there to the whole mesh. Charges are Bader's, from critic2, and count the hole's own. They're only a rough guide to a shift, since a hole makes its atom's basin swell, and the border between two atoms of one element moves easily. So a species' gain of Bader electrons overstates what the hole draws from the slab, most of all where its atom is bonded to the surface. A bond here is a distance within about 0.4 Å of the sum of two covalent radii.", "scale": "The calculation gives only differences, so each functional is made to match one measured line of each element, which no shift depends on: Al 2p3/2 at 72.7 eV from the Fermi level in aluminium (as given by Preobrajenski et al., 2021), with HSE06 made to match r²SCAN on AlCl3 gas instead; C 1s at 290.84 eV in CH4 gas (as given by Wang and Chong, 2025); N 1s at 405.52 eV in NH3 gas (as given by Jana and Herbert, 2023); Si 2p3/2 at 107.1 eV in SiH4 gas (our estimate from the 107.3 eV that Ozaki et al., 2016 give for Si 2p, which we take for the doublet's centre). ", "known_errors": "Our lab check was on bare and ended faces of Si, Ge, diamond and SiC, small organic molecules on Si and Ge, and bare III–V faces. r²SCAN missed 31 measured shifts between two lines of one element in one sample by 0.12 eV on average, or 25% of their mean size (HSE06 by 0.12 eV and PBEsol by 0.14 eV), and by 0.6 at most, and had the right sign in 24 of the 25 of 0.2 eV or more. It missed 6 distances between lines of unlike elements by 0.17 eV on average, or 0.06% (HSE06 by 0.16 eV and PBEsol by 0.24 eV), and by 0.3 at most. In a change of those from one species or surface to another it missed by 0.23 eV, or 25% of the changes' mean size. That met our own marks. It had no case like this one, with such a species on this sort of substrate, so these values' errors may be larger. The scale of Al is set in a metallic crystal, and carries over to other materials less well. On such scales r²SCAN's binding energies of gases were off from measurements by -0.1 to +0.1 eV for Sn, -1.2 to -0.3 eV for Ti, -1.1 to -0.3 eV for Cr, +0.3 to +0.4 eV for Fe and +0.2 to +0.9 eV for Co (at most 0.3%), and no other element was tested. A distance between such a line and another element's has that error too, and shifts between like compounds should be surer. On the molecules by which we chose the PAW files, r²SCAN's shifts differed on average from those of all-electron PySCF, whose whole core relaxes, by 0.15 eV for Al (6%; 6 molecules; 0.09 eV in the final-state part alone), 0.05 eV for C (1%; 10 molecules; 0.03 eV in the final-state part alone), 0.04 eV for N (1%; 8 molecules; 0.02 eV in the final-state part alone) and 0.18 eV for Si (7%; 6 molecules; 0.11 eV in the final-state part alone). In tests on a few insulators and semiconductors, a line moved by 0.03 eV on average and 0.16 at most with the holes twice as far apart, at the same coverage (21 holes, in PBEsol); by 0.03 eV on average and 0.10 at most with a thicker slab (9 holes, in PBEsol); by 0.01 eV on average and 0.08 at most with a finer k-mesh (15 holes, in PBEsol); by 0.03 eV on average and 0.13 at most with a cutoff of 600 eV and exact projectors (9 holes, in r²SCAN). No shift of a surface species from a free molecule was checked against measurements, and such a one also has the error of the face's vacuum level. The lines are for this coverage, and include the field of the species in the other cells. In three PBEsol tests outside metals, a quarter of the coverage moved a line by 0.14 to 0.37 eV, or 14 to 27% of the species' change to the vacuum level. A line also depends on its structure: bonds 0.02 Å shorter moved one molecule's Hf 4f by 0.22 eV.", "substrate": {"about": "Its own lines are of a hole on one atom near the clean slab's middle, which is only 6 Å under its outermost atoms, moved by their initial-state shifts to the mean of that element's atoms there.", "binding_energy_eV": {"Si 2p3/2": {"r²SCAN": 103.25, "HSE06": 103.36, "PBEsol": 103.39}}, "standard_deviation_of_those_atoms'_levels_in_r²SCAN_eV": {"Si": 0.16}, "electronic_permittivity_in_the_slab's_middle_in_r²SCAN": 11.2, "change_of_the_vacuum_level_from_the_clean_face's_in_r²SCAN_eV": 0.7}, "lines": [{"line": "Al 2p3/2", "atom": "Al1", "which_is": "Al in AlEt3, bonded to 3 C, and to N of the surface", "atoms_like_it_with_itself": 1, "bond_lengths_ang": {"C": [1.99, 1.99, 2.0], "surface N": [2.05]}, "height_over_the_clean_face's_outermost_heavy_atom_ang": 1.8, "binding_energy_eV": {"r²SCAN": 76.04, "HSE06": 75.98, "PBEsol": 75.96}, "shifts": [{"from": "free AlEt3's Al bonded to 3 C", "eV": {"r²SCAN": -2.86, "HSE06": -2.9, "PBEsol": -2.92}, "initial-state_part_in_r²SCAN_eV": -1.42, "final-state_part_in_r²SCAN_eV": -1.44}], "in_r²SCAN": {"bader_charge_without_and_with_the_hole_e": [2.29, 2.33], "species'_gain_of_bader_electrons_with_the_hole": 0.18, "correction_for_the_hole's_images_already_included_eV": 3.18}}, {"line": "C 1s", "atom": "C2", "which_is": "C in AlEt3, bonded to 2 H, C and Al", "atoms_like_it_with_itself": 3, "bond_lengths_ang": {"H": [1.1, 1.1], "C": [1.53], "Al": [1.99]}, "height_over_the_clean_face's_outermost_heavy_atom_ang": 2.4, "binding_energy_eV": {"r²SCAN": 287.25, "HSE06": 287.28, "PBEsol": 287.35}, "shifts": [{"from": "free AlEt3's C bonded to 2 H, C and Al", "eV": {"r²SCAN": -2.11, "HSE06": -2.11, "PBEsol": -2.12}, "initial-state_part_in_r²SCAN_eV": -1.01, "final-state_part_in_r²SCAN_eV": -1.1}], "in_r²SCAN": {"bader_charge_without_and_with_the_hole_e": [-0.63, -1.3], "species'_gain_of_bader_electrons_with_the_hole": 0.08, "range_of_the_like_atoms'_initial-state_shifts_from_this_one_eV": [-0.05, 0.17], "correction_for_the_hole's_images_already_included_eV": 3.29}}, {"line": "C 1s", "atom": "C3", "which_is": "C in AlEt3, bonded to 3 H and C", "atoms_like_it_with_itself": 3, "bond_lengths_ang": {"H": [1.09, 1.1, 1.1], "C": [1.54]}, "height_over_the_clean_face's_outermost_heavy_atom_ang": 2.6, "binding_energy_eV": {"r²SCAN": 288.53, "HSE06": 288.53, "PBEsol": 288.53}, "shifts": [{"from": "free AlEt3's C bonded to 3 H and C", "eV": {"r²SCAN": -1.82, "HSE06": -1.82, "PBEsol": -1.84}, "initial-state_part_in_r²SCAN_eV": -0.57, "final-state_part_in_r²SCAN_eV": -1.25}], "in_r²SCAN": {"bader_charge_without_and_with_the_hole_e": [0.03, -1.11], "species'_gain_of_bader_electrons_with_the_hole": 0.08, "range_of_the_like_atoms'_initial-state_shifts_from_this_one_eV": [-0.03, 0.08], "correction_for_the_hole's_images_already_included_eV": 3.31}}, {"line": "N 1s", "atom": "N4", "which_is": "surface N bonded to 2 H and Si, and to Al of the species", "atoms_like_it_with_itself": 1, "bond_lengths_ang": {"H": [1.02, 1.03], "Si": [1.82], "species Al": [2.05]}, "hydrogen_bonds": ["donated to N, 2.23 Å from the H"], "height_over_the_clean_face's_outermost_heavy_atom_ang": -0.1, "binding_energy_eV": {"r²SCAN": 403.16, "HSE06": 403.18, "PBEsol": 403.09}, "in_r²SCAN": {"bader_charge_without_and_with_the_hole_e": [-1.7, -1.54], "correction_for_the_hole's_images_already_included_eV": 2.83}}], "agreement_of_the_functionals": {"shifts_whose_sign_they_agree_on": 3, "shifts_whose_sign_they_disagree_on": 0, "their_mean_span": "0.03 eV, or 1% of the shifts' mean size"}, "clean_face's_top_atoms'_binding_energies_in_r²SCAN_eV": ["N bonded to 2 H and Si, 0.0 Å deep: 402.50"], "structure": {"about": "In Å, with z along the outward normal. The atoms with lines are numbered, and the rest of the species and the slab's nearest atoms follow.", "cell_ang": [[10.872, 0.0, 0.0], [0.0, 10.872, 0.0], [0.0, 0.0, 25.0]], "atoms": ["Al1 0.00 0.00 0.00", "C2 -0.89 1.67 0.61", "C3 2.76 0.80 0.78", "N4 -0.87 -0.10 -1.86", "C -0.24 -2.96 0.16", "C -0.73 -1.66 0.82", "H -0.73 -3.86 0.54", "H -0.40 -2.95 -0.93", "H 0.83 -3.10 0.30", "H -0.49 -1.69 1.89", "H -1.83 -1.61 0.79", "C 1.98 0.01 -0.28", "H 2.65 0.33 1.76", "H 3.83 0.87 0.57", "H 2.39 1.82 0.90", "H 2.23 0.37 -1.29", "H 2.34 -1.03 -0.28", "C -0.61 2.97 -0.15", "H 0.39 3.35 0.08", "H -0.65 2.85 -1.24", "H -1.31 3.78 0.09", "H -1.97 1.46 0.57", "H -0.70 1.84 1.68", "H -1.37 0.78 -1.92", "H -1.60 -0.81 -1.72", "Si -0.12 -0.45 -3.48", "H 2.23 2.40 -1.08", "H 1.98 -2.53 -2.05", "H -2.76 -3.09 -1.04", "H 1.84 3.84 -1.78", "H -0.71 -5.22 -2.07", "H 4.77 0.25 -2.05", "N 2.46 3.04 -1.83", "N -3.04 -2.51 -1.82", "H -3.44 2.94 -2.07", "Si 2.68 2.37 -3.42", "Si 4.35 0.62 -3.44", "Si -1.09 -4.83 -3.46", "H -3.93 -2.07 -1.62", "Si 1.62 -2.13 -3.44", "Si -1.86 -1.36 -4.77", "Si -2.77 -3.10 -3.45", "Si 0.85 1.40 -4.60"]}, "run_times": ["the ground state of a slab in VASP, in PBEsol and then r²SCAN, with its answer to a field (110 atoms): 606 s on 16 vCPUs (Intel Xeon).", "the ground state of a slab in VASP, in PBEsol and then r²SCAN and then HSE06 (110 atoms): 667 s on 16 vCPUs (Intel Xeon).", "a core hole of a slab in VASP, in PBEsol and then r²SCAN, 4 runs (110 atoms): 233 to 284 s each on 16 vCPUs (AMD EPYC, Intel Xeon).", "a core hole of a slab in VASP, in PBEsol and then r²SCAN and then HSE06, 4 runs (110 atoms): 419 to 445 s each on 16 vCPUs (AMD EPYC, Intel Xeon)."]}